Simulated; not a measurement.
{"formula": "ScCoSn", "space_group": "P-62m", "property": "magnetic ground state among collinear orders", "method": {"name": "r²SCAN", "program": "dft", "known_error": "On metals of V to Ni other than oxides and halides in our tests, it told rightly whether a magnet has a net moment or is an antiferromagnet in 82 of 96, made strong magnets' net moments 14% too large on average, and gave moments to 13 of 22 that have no magnetic order. Its competing phases and elements may have used any of our builds. Put on one zero, their energies agreed within 0.13 meV per atom in nine of ten, but about one magnetic run in fifty ended in another state."}, "notes": ["The moments are spins alone, and a site's is that within a sphere whose radius is about 0.4 of its atom's shortest bond.", "A label such as Co1 counts that element's sites, in the structure's order.", "The values with spin–orbit coupling rest on a further run, with no atom moved and the spins started along c. All the others leave it out.", "r²SCAN puts the magnetic metals Cr, Fe and Co too low in energy beside many of their compounds, so one that has been made can seem unstable, most of all where that element is among its competing phases.", "Plain r²SCAN's moments in the antiferromagnetic metals that we tested were about right where the measured ones are large, but 1 to 2 μB too high where those are about 2 μB or less. Plain r²SCAN also gives moments, small or large, to many metals that have no magnetic order."], "caution": "Some of these results are doubtful; see the notes after them.", "values": {"magnetic_order": "antiferromagnetic", "kind_of_order_is_decided_in_this_method": true, "net_moment_μB_per_formula_unit": 0.0, "site_moments_μB": {"Sc": [0.19, -0.19, 0.02, -0.02], "Co1": [0.95, -0.95], "Co2": [1.22, -1.22]}, "with_spin_orbit": {"sizes_of_spin_moments_μB": {"Sc": {"from": 0.02, "to": 0.19}, "Co": {"from": 0.95, "to": 1.21}}}, "without_it_on_the_same_k_points": {"sizes_of_spin_moments_μB": {"Sc": {"from": 0.02, "to": 0.19}, "Co": {"from": 0.95, "to": 1.22}}}, "list_of_orders": [{"order": "spins opposed in none of the Co1–Co1 pairs at 3.39 Å, 2/3 of the Co2–Co2 pairs at 4.22 Å and 1/3 of the Co1–Co2 pairs at 4.55 Å", "energy_meV_per_magnetic_atom": -8.0}, {"order": "the ground state's order (spins opposed in none of the Co1–Co1 pairs at 3.39 Å, 2/3 of the Co2–Co2 pairs at 4.22 Å and 2/3 of the Co1–Co2 pairs at 4.55 Å)", "energy_meV_per_magnetic_atom": -7.6}, {"order": "spins opposed in none of the Co1–Co1 pairs at 3.39 Å, all of the Co2–Co2 pairs at 4.22 Å and half of the Co1–Co2 pairs at 4.55 Å", "energy_meV_per_magnetic_atom": -5.2}, {"order": "parallel spins", "energy_meV_per_magnetic_atom": 0}, {"order": "spins opposed in all of the Co1–Co1 pairs at 3.39 Å, all of the Co2–Co2 pairs at 4.22 Å and half of the Co1–Co2 pairs at 4.55 Å", "energy_meV_per_magnetic_atom": 51}]}, "structure": {"cell": {"a": 7.352, "c": 3.363}, "sites": [["Sc", "3f", 0.3914, 0, 0], ["Co", "1a", 0, 0, 0], ["Co", "2d", "1/3", "2/3", 0.5], ["Sn", "3g", 0.724, 0, 0.5]], "relaxed_in": "r²SCAN", "starting_structure": "a calculated one from the Alexandria database"}, "ground_state": {"method": "r²SCAN", "program": "dft", "energy_above_hull_meV_per_atom": 41}, "notes_on_the_results": {"notes": ["By their coarse meshes of k-points, the list's energies can be several meV off.", "Another structure of this formula, one from the Materials Project in space group Pnma, lies 18 meV per atom below the crystal.", "Spins are parallel out to 3.36 Å, and opposed in 2/3 of the Co2–Co2 pairs at 4.24 Å and in 2/3 of the Co1–Co2 pairs at 4.57 Å. The spins form alternating (110) layers, 3.7 Å apart.", "This is the lowest state found from ten collinear starts. The list's distances and energies, per Co, are from rougher runs with fewer k-points, on the structure relaxed from parallel spins. With the two compared states relaxed and with the full k-points, this state lies 10.3 meV per Co below parallel spins. The order that is lowest in the list has no final run to set against this one, so the pattern of the opposed spins is in doubt. The list leaves out further states, from +5.2 up.", "In its magnetic order, a distortion shifts atoms by up to 0.03 Å, which is averaged out in the structure that is given."]}}